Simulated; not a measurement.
{"formula": "Nd3Au6Sn5", "space_group": "Pmmn", "property": "plasma frequency and Fermi velocity", "method": {"name": "r²SCAN", "program": "Our DFT code and BoltzTraP2 26.3.1", "known_error": "In our tests on 28 metals, its plasma frequencies missed the measured ones by 13% in the median and were mostly too high, most of all in the magnets Fe and FeSn, at 1.7 and 2.6 times the measured."}, "notes": ["BoltzTraP2 interpolated the bands from 1078 irreducible k-points. The sums over the Fermi surface are at 300 K, without spin–orbit coupling. The plasma frequency is Drude's, unscreened. All electrons are taken to have one mean free path λ, which isn't calculated. Correlations that make electrons heavier are left out.", "The remaining notes are on the crystal's structure and ground state.", "Nd is calculated as trivalent, with its 4f electrons held in the core, so their moment and levels are left out. Its PAW file is pslibrary's, regenerated with an added f projector that was set by agreement with VASP.", "The ground state's values with spin–orbit coupling are our DFT code's without it, plus the changes that VASP finds in r²SCAN, since our DFT code can't add it with our PAW files that hold 4f electrons in the core."], "structure": {"origin_choice": 2, "cell": {"a": 4.556, "b": 13.524, "c": 10.473}, "sites": [["Nd", "2a", 0.25, 0.25, 0.2442], ["Nd", "4e", 0.25, 0.5684, 0.2448], ["Au", "2b", 0.25, 0.75, 0.0392], ["Au", "2b", 0.25, 0.75, 0.448], ["Au", "4e", 0.25, 0.1031, 0.9773], ["Au", "4e", 0.25, 0.584, 0.6223], ["Sn", "2a", 0.25, 0.25, 0.7795], ["Sn", "4e", 0.25, 0.1117, 0.5227], ["Sn", "4e", 0.25, 0.588, 0.8766]], "relaxed_in": "r²SCAN", "starting_structure": "a calculated one from the Materials Project"}, "values": {"plasma_frequency_eV": 3.3, "rms_fermi_velocity_1e5_m_per_s": 5.27, "resistivity_times_mean_free_path_1e-16_ohm_m2": 25.5, "lowest_plasma_frequency_eV": 2.31, "highest_plasma_frequency_eV": 4.3, "resistivity_times_mean_free_path_along_best_axis_1e-16_ohm_m2": 16.0, "resistivity_times_mean_free_path_along_worst_axis_1e-16_ohm_m2": 44.4}, "ground_state": {"method": "r²SCAN", "program": "our DFT code", "energy_above_hull_meV_per_atom": 6, "magnetic_order_without_4f_moments": "none"}, "notes_on_the_results": {"notes": ["The plasma frequency is 4.30 eV along a, 2.96 along c and 2.31 along b, with a root mean square of 3.30. On their own k-mesh, these sums have 0.35 states per eV and atom at the Fermi level.", "The resistivity times λ is 16.0 × 10⁻¹⁶ Ω m² along a, 30.4 along c and 44.4 along b, with a harmonic mean of 25.5."]}, "run_times": {"this_property": ["Our DFT code, r²SCAN single point with band energies, 11 runs (28 atoms, 72 k-points): from 22 s (bands at 30 k-points) to 6.8 min (bands at 320 k-points) on 16 vCPUs, summing to 38 min.", "BoltzTraP2, band interpolation and Boltzmann transport, 5 runs (28 atoms): from 3 s (12 bands, 30 irreducible k-points) to 9 s (14 bands, 1,078 irreducible k-points) on 4 vCPUs (AMD EPYC), summing to 23 s.", "Together these used 10 vCPU-hours."]}}